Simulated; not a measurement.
{"formula": "Rb4Sc3PaSe8", "space_group": "R-3m", "property": "electric field gradients and quadrupole couplings", "method": {"name": "r²SCAN+rVV10", "program": "dft", "known_error": "In our tests on 74 crystals, none a known magnet or with a U, 83 quadrupole couplings lay typically 10% from the measured ones, but small ones can be far off, and in four salts with nearly degenerate d orbitals Fe's Mössbauer splittings were mostly 1.6 to 3 times too large."}, "notes": ["The gradients are for atoms at rest. Vzz is the tensor's principal value of largest size. A coupling is the size of eQVzz/h, for the isotope's tabulated quadrupole moment Q (Stone, IAEA, INDC(NDS)-0833, 2021). A site's number counts its element's sites in the structure's order.", "Spin–orbit coupling is left out, which can move the gradients at and beside Pa. In our tests it moved some heavy elements' by next to nothing, and Bi's in Bi₂Se₃ by over half.", "The remaining notes are on the crystal's structure and ground state.", "Few compounds of Pa have been made, so a missing competing phase is likelier than usual.", "A partly filled 5f shell has several states in r²SCAN, and a calculation can end in one that is up to 0.1 eV per atom above the lowest, with another gap and another ranking of the magnetic orders.", "r²SCAN+rVV10 can give a metal moments that are too large, or that the real one lacks, and can choose the wrong order."], "caution": "Some of these results are doubtful; see the notes after them.", "values": {"sites": {"Rb1": {"Vzz_1e21_V_per_m2": -7.35, "asymmetry": 0.01, "isotope": "87Rb", "quadrupole_coupling_size_MHz": 23.7, "highest_NQR_line_MHz": 11.9}, "Rb2": {"Vzz_1e21_V_per_m2": -6.52, "asymmetry": 0.03, "isotope": "87Rb", "quadrupole_coupling_size_MHz": 21.0, "highest_NQR_line_MHz": 10.5}, "Sc": {"Vzz_1e21_V_per_m2": -0.43, "asymmetry": 0.36, "isotope": "45Sc", "quadrupole_coupling_size_MHz": 2.28, "highest_NQR_line_MHz": 0.482}, "Pa": {"Vzz_1e21_V_per_m2": null}, "Se1": {"Vzz_1e21_V_per_m2": -1.46, "asymmetry": 0.01}, "Se2": {"Vzz_1e21_V_per_m2": -4.73, "asymmetry": 0.27}}}, "structure": {"cell": {"a": 8.122, "c": 23.663}, "sites": [["Rb", "3a", 0, 0, 0], ["Rb", "9e", 0.5, 0, 0], ["Sc", "9d", 0.5, 0, 0.5], ["Pa", "3b", 0, 0, 0.5], ["Se", "6c", 0, 0, 0.229], ["Se", "18h", 0.1609, 0.8391, 0.102]], "relaxed_in": "r²SCAN+rVV10", "starting_structure": "a calculated one from the Alexandria database"}, "ground_state": {"method": "r²SCAN+rVV10", "program": "dft", "energy_above_hull_meV_per_atom": 20, "magnetic_order": "ferromagnetic", "kind_of_order_is_decided_in_this_method": false}, "notes_on_the_results": {"notes": ["In 10²¹ V/m², Vzz comes out as +8.27 (asymmetry 0.01) at Pa. That isn't given as a value, since the f shell may be partly filled, and this calculation can't be relied on for which of its orbitals are filled.", "At Sc, a coarser mesh of k-points changes the gradient by 17%.", "At Rb1, Rb2, Se1 and Se2, a coarser mesh of k-points may change the gradient by up to a quarter, or by 0.04 × 10²¹ V/m² where it is small.", "The gradients are those of the magnetic state, whose order, uneven filling of the orbitals or slight distortion can give a site a gradient or an asymmetry that the structure's symmetry forbids. Where it makes a site's atoms differ, the largest is given. Vzz runs from −0.43 to −0.33 at Sc. An NQR line leaves out the hyperfine field of that order, which would split it.", "The remaining notes are on the crystal's structure and ground state.", "The ground state's moments on protactinium are the spins alone, without the orbital moments that spin–orbit coupling brings. The real moments on protactinium, and their order, may be quite different, or they may vanish.", "The magnetic order is undecided, since an order that lay near or below parallel spins in rougher runs has no final run on this structure.", "The ground state's Fermi level lies about 0.6 eV above a gap of about 1.7 eV, with 2 electrons between them for every 16 atoms. r²SCAN puts the filled 5f levels of protactinium too high and the empty ones too low, which can close a gap, and then makes its magnetic order unreliable."]}, "run_times": {"this_property": ["r²SCAN+rVV10 single point with electric field gradients, 2 runs (32 atoms, spin-polarised): 7.5 min (144 k-points) and 8.2 min (64 k-points) on 16 vCPUs."]}}